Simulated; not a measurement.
{"formula": "Fr3IrF6", "space_group": "C2/m", "property": "Mössbauer parameters", "of": {"nucleus": "193Ir"}, "method": {"name": "r²SCAN", "program": "dft", "known_error": "These runs use's own PAW data, which differ from the ground state's."}, "notes": ["Spin–orbit coupling is left out, which can move the gradients at and beside Ir. In our tests it moved some heavy elements' by next to nothing, and Bi's in Bi₂Se₃ by over half.", "The remaining notes are on the crystal's structure and ground state.", "Nearly all the compounds of Fr from which the hull is built are copies of like elements' compounds, so a missing competing phase is likelier than usual.", "In our tests on compounds of Rh, Ir, Pd, Pt or Au with oxygen or a halogen, the gap in r²SCAN was typically 30 to 50% narrower than HSE06's, which may itself be too wide.", "With spin–orbit coupling a gap in r²SCAN is usually too narrow, so it needn't be nearer the real one than the gap without."], "caution": "The crystal's structure or ground state is in some doubt; see the notes after the results.", "structure": {"cell": {"a": 11.642, "b": 6.651, "c": 7.079, "beta": 123.76}, "sites": [["Fr", "2a", 0, 0, 0], ["Fr", "4i", 0.2395, 0, 0.7335], ["Ir", "2d", 0, 0.5, 0.5], ["F", "4i", 0.2998, 0, 0.2348], ["F", "8j", 0.0387, 0.2863, 0.3394]], "relaxed_in": "r²SCAN", "starting_structure": "a guess, made by putting other elements into another crystal's structure, with its cell estimated from like compounds, by learned potentials and a fit to DFT's volumes"}, "values": {"sites": {"Ir": {"isomer_shift_mm_per_s": -3.1, "quadrupole_splitting_mm_per_s": -0.11, "Vzz_1e21_V_per_m2": -0.7, "asymmetry": 0.31, "Vzz_axis": "at 40° to its shortest bond (to F)"}}}, "ground_state": {"method": "r²SCAN", "program": "dft", "energy_above_hull_meV_per_atom": 11, "magnetic_order": "none"}, "notes_on_the_results": {"notes": ["The parameters are for atoms at rest. Velocities are for the γ ray of 73 keV. The splitting has the sign of eQVzz, for the ground level's tabulated quadrupole moment Q of +751 mb (Stone, IAEA, INDC(NDS)-0833, 2021).", "By Löwdin's projections in the DFT code, Ir's d orbitals hold 7.15 electrons, and dxy + dx²−y² − (dxz + dyz)/2 − dz² is −0.03, with z along the axis of Vzz. These counts move charge from anions to cations, so they compare only between sites with like neighbours, and to about 0.03 electron. A positive imbalance makes Vzz more positive, but uneven p orbitals, which aren't counted, often outweigh it.", "The isomer shift is against Ir metal, from the density at the nucleus by a straight line that is fitted to the measured shifts of 7 sites. So few sites make the known error itself unsure, and five of them are complex ions, which we calculated in salts of our own choice.", "The remaining notes are on the crystal's structure and ground state.", "Started from a learned potential's guess instead, DFT relaxes the crystal into another form, with space group R-3m and 23.65 Å³ per atom, which is 3 meV per atom lower."]}, "run_times": {"this_property": ["r²SCAN single point with electric field gradients (10 atoms, 180 k-points): 31 s on 4 vCPUs (Intel Xeon).", "r²SCAN single point (10 atoms, 180 k-points): 55 s on 4 vCPUs (Intel Xeon).", "Together these used 5.7 vCPU-minutes."]}}